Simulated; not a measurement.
{"material": "Ruddlesden–Popper Sr₃Ti₂O₇ with 1 La for Sr and 1 Sc for Ti in 2 formula units, in the lowest arrangement found, stress-free", "wanted": "its permittivity, soft modes and gap, as a capacitor's dielectric", "series": ["Ruddlesden–Popper Sr₃Ti₂O₇ with 1 La for Sr and 1 M for Ti in 2 formula units, in the lowest arrangement found, stress-free: M changes", "Ruddlesden–Popper Sr₃Ti₂O₇ with 1 La for Sr in 2 formula units, made neutral, in the lowest arrangement found, stress-free: what makes it neutral changes", "Ruddlesden–Popper Sr₃Ti₂O₇ with n times 1 La for Sr and 1 Sc for Ti, in the lowest arrangement found, stress-free: the share changes"], "method": "Plane-wave PAW DFT in VASP 6.6.1 (a patched build, r10), at 0 K and without spin, in a neutral periodic cell, Sr₅LaTi₃ScO₁₄. It has a cutoff of 600 eV, mostly the GW potentials, a correction for Pulay stress, and 16 k-points, moved a quarter of a step off Γ. The learned potential PET-MAD relaxed all 6 distinct arrangements of the added and missing atoms. It then searched for distortions from 190 shaken starts, and PBEsol relaxed its lowest 6 minima and went on from the lowest. The arrangements had two searches, of which the second and longer favoured symmetric ones, and replaced the first only if PBEsol put it 3 meV per formula unit lower. Each functional relaxed the atoms and the lattice itself, and went on downhill wherever a vibration at Γ was unstable, alone or with a strain, whose stiffness was taken from the learned potential. So only distortions with this cell's period were tried. Force constants are by central differences: along all 69 directions in PBEsol, and along the soft and polar ones (16 in r²SCAN+rVV10 and 14 in the LDA) in the others, with PBEsol's between the rest. Optical permittivities and Born charges are by perturbation theory, which VASP doesn't have for meta-GGAs. So each permittivity that is labelled r²SCAN+rVV10 has that functional's structure and forces, but PBEsol's optical part and Born charges on that structure. For fields of 1 MV/cm, the atoms are relaxed at fixed strain under the field's forces on their zero-field Born charges, with the symmetry that the field leaves. Gaps are on a finer mesh through Γ. A hybrid's is for the r²SCAN+rVV10 structure, as PBEsol's gap there plus the hybrid's change from it on a coarse mesh. The dielectric-dependent hybrid is PBE0 with its share of exact exchange set to 1 over PBEsol's mean optical permittivity there.", "definitions": "Permittivities are relative and at fixed strain, for one domain with classical ions at 0 K, and have no part from moving walls, hopping defects or carriers. a, b and c are the conventional axes of the ideal Ruddlesden–Popper structure, as this cell deforms them. Where it shears them, values along a, b and c are along the three perpendicular directions that lie nearest to them. A mean is a third of the trace. A numerical range is for every force constant being 0.1 eV/Å² stiffer or softer, and a permittivity is given as over a value where a direction that carries a dipole is too flat to resolve. The permittivity between two fields is the change in electric displacement over the change in field, each applied to the relaxed cell. An axis's soft mode is the lowest transverse vibration that gives at least a tenth of the ions' permittivity along it, or else the one that gives most. Where several give about a tenth, a slight change in the forces can change which that is. A negative frequency is an imaginary one. A polar distortion is one that allows a polarisation which the ions on their ideal sites wouldn't, and may be only a dopant's off-centring. Shifts are from the nearest ideal sites, less the anions' mean shift. Their polarisation has no part from the electrons, and includes that of the atoms that move around a dopant or vacancy, which isn't ferroelectricity. Space groups hold within 0.012 Å, and coordinations are Hoppe's effective ones. A cell's framework is the bonds of the cations on Ti's sites, up to 1.3 times each one's mean length. The cell counts as its phase while it keeps most of the ideal framework's bonds, gains few others, and keeps roughly its shape, so it may be tilted, distorted, or rebuilt around a dopant.", "known_errors": ["Against measurements, where the first method is judged by marks that were set beforehand. In these checks alone, a cell with any polar distortion counts as having a 1/ε of 0, since none of the measured crystals is ferroelectric.", "1/ε of titanates and KTaO₃ at room temperature, in r²SCAN+rVV10, PBEsol and the LDA: 5 values are off by a mean 46%, 61% and 32%, or with signs −43%, −61% and −12% (mark 20%). That misses. Scored again afterwards, with each polar cell's own permittivity: 5 values are off by a mean 36%, 42% and 32%, or with signs −33%, −41% and −12%.", "1/ε of rutile, titanates and BaZrO₃ under 50 K, in r²SCAN+rVV10, PBEsol and the LDA: 6 values are off by a mean 32%, 49% and 31%, or with signs −27%, −49% and −2.7% (mark 20%). That misses.", "1/ε between undoped oxides or their axes, in r²SCAN+rVV10, PBEsol and the LDA: 20 changes are off by 23%, 24% and 26% of their mean size (mark 50%); the sign is right in 20, 20 and 20 of 20 (mark 80%). That passes. Scored again afterwards, with each polar cell's own permittivity: 20 changes are off by 24%, 26% and 26% of their mean size; the sign is right in 20, 19 and 20 of 20.", "1/ε with doping or alloying, in rutile, perovskites and MgO, where Al in rutile has only a sign, in r²SCAN+rVV10, PBEsol and the LDA: 7 changes are off by 132%, 122% and 136% of their mean size (mark 50%); the sign is right in 8, 5 and 7 of 10 (mark 80%). That misses. Scored again afterwards, with each polar cell's own permittivity: 7 changes are off by 62%, 72% and 63% of their mean size; the sign is right in 8, 6 and 7 of 10.", "Whether a crystal, alloy or strained film is ferroelectric when cold, in r²SCAN+rVV10, PBEsol and the LDA: it's right in 17, 15 and 17 of 19 (mark 80%). That passes.", "SrTiO₃'s permittivity between ±1 MV/cm at room temperature, from a fit that is probably extrapolated, and which of two directions in rutile a field lowers more, in r²SCAN+rVV10, PBEsol and the LDA: 1 value is off by 39%, 54% and 17%, or with signs 39%, 54% and 17% (mark 30%); the sign is right in 1, 1 and 1 of 1 (mark 100%). That misses.", "Undoped oxides' soft modes at room temperature, in r²SCAN+rVV10, PBEsol and the LDA: 11 values are off by a mean 17%, 27% and 15%, or with signs −14%, −27% and −9% (mark 15%). That misses.", "Undoped oxides' lattice constants at room temperature, in r²SCAN+rVV10, PBEsol and the LDA: 12 values are off by a mean 0.2%, 0.3% and 1.2%, or with signs −0.2%, −0.3% and −1.2% (mark 0.5%). That passes.", "Undoped oxides' optical permittivity, which for the first method is PBEsol's on its structure, in r²SCAN+rVV10, PBEsol and the LDA: 7 values are off by a mean 15%, 16% and 15%, or with signs 15%, 16% and 15% (mark 10%). That misses.", "Undoped oxides' gaps, mostly optical ones, in HSE06, the dielectric-dependent hybrid, r²SCAN+rVV10, PBEsol and the LDA: 18 values are off by a mean 8%, 6%, 29%, 42% and 40%, or with signs −2.6%, 3.0%, −29%, −42% and −40% (mark 10%); 11 changes are off by 38%, 20%, 38%, 48% and 43% of their mean size (mark 50%); the sign is right in 10, 11, 10, 9 and 10 of 11 (mark 80%). That passes.", "A ferroelectric cell's permittivity is that of one frozen domain. So a dopant or strain that makes it more polar can lower it here, and yet raise it at room temperature, by bringing the Curie point nearer. No such permittivity has a check against measurements.", "A finer k-mesh moved a soft mode's force constant by up to 0.1 eV/Å² in rutile, anatase and SrTiO₃, which is about 3% of a permittivity of 100, and 30% of one of 1,000. Equivalent axes can differ by as much. Four cases were repeated whole on finer meshes, which moved their gaps by under 1%.", "In the first 63 repeats in Quantum ESPRESSO, with other potentials, PBEsol's 1/ε differed by a median 3%. Soft crystals differed more: KTaO₃'s permittivity was about 330 here and 2,500 there, and BaO's 109 and 75.", "A doped cell is one arrangement, and not an average over them. So the arrangement, and the cell's shape, can decide the sign of a change, and of a trend with the share.", "The learned potential slightly favours polar forms. Of the first 135 cells that were searched again from another seed, two ended lower, by 1 and 4 meV per formula unit. "], "doubts": ["Some of these results are doubtful; see the notes after them."], "static_permittivity_along_a_b_c": {"r²SCAN+rVV10": [62.4, 88.4, 23.8], "PBEsol": [56.2, 98.1, 25.0], "LDA": [55.6, 72.4, 23.8]}, "mean_static_permittivity": {"r²SCAN+rVV10": 58.2, "PBEsol": 59.8, "LDA": 50.6}, "principal_static_permittivities": {"r²SCAN+rVV10": [23.8, 58.3, 92.5], "PBEsol": [24.9, 55.0, 99.4], "LDA": [23.7, 51.9, 76.0]}, "optical_permittivity_along_a_b_c": {"PBEsol on the r²SCAN+rVV10 structure": [5.18, 5.18, 4.97], "PBEsol": [5.17, 5.17, 4.95], "LDA": [5.22, 5.2, 5.0]}, "along b (the most polarisable axis in PBEsol)": {"static_permittivity's_numerical_range": {"r²SCAN+rVV10": [82.0, 97.4], "PBEsol": [91.1, 108], "LDA": [68.5, 77.6]}, "permittivity_between_fields_of_±1_MV_per_cm": {"r²SCAN+rVV10": 101, "PBEsol": 82.6, "LDA": 68.6}, "polarisation_gained_in_each_field_uC_per_cm2": {"r²SCAN+rVV10": [6.48, 11.25], "PBEsol": [6.42, 8.03], "LDA": [5.58, 6.39]}, "energy_stored_in_each_field_J_per_cm3": {"r²SCAN+rVV10": [3.0, 3.09], "PBEsol": [2.88, 3.72], "LDA": [2.66, 3.17]}}, "soft_mode_along_a_b_c_per_cm": {"r²SCAN+rVV10": [61, 61, 198], "PBEsol": [118, 91, 191], "LDA": [123, 100, 200]}, "its_share_of_the_ions'_permittivity": {"r²SCAN+rVV10": [0.11, 0.16, 0.17], "PBEsol": [0.19, 0.24, 0.17], "LDA": [0.23, 0.14, 0.19]}, "the_cell's_lowest_and_highest_optical_vibration_per_cm": {"PBEsol": [53, 810]}, "gap_eV": {"r²SCAN+rVV10": 2.15, "PBEsol": 1.82, "LDA": 1.76, "HSE06": 3.27, "dielectric-dependent hybrid": 3.53}, "dielectric-dependent_hybrid's_share_of_exact_exchange": 0.196, "space_group": {"r²SCAN+rVV10": "P1, with a polar distortion", "PBEsol": "P1, with a polar distortion", "LDA": "P1, with a polar distortion"}, "a_b_c_A": {"r²SCAN+rVV10": [3.938, 3.931, 20.396], "PBEsol": [3.94, 3.927, 20.286], "LDA": [3.901, 3.89, 20.093]}, "angles_deg": {"r²SCAN+rVV10": [90.0, 90.1, 89.8], "PBEsol": [90.0, 90.1, 89.7], "LDA": [90.0, 90.1, 89.7]}, "volume_per_formula_unit_A3": {"r²SCAN+rVV10": 157.86, "PBEsol": 156.95, "LDA": 152.43}, "mean_polar_shift_of_Ti_along_a_b_c_A": {"r²SCAN+rVV10": [-0.034, 0.002, -0.081], "PBEsol": [-0.046, 0.013, -0.08], "LDA": [-0.033, 0.008, -0.077]}, "polarisation_of_the_ions'_shifts_by_formal_charges_uC_per_cm2": {"r²SCAN+rVV10": 11.0, "PBEsol": 12.2, "LDA": 11.3}, "mean_angle_at_the_anions_that_join_octahedra_deg": {"r²SCAN+rVV10": 172.7, "PBEsol": 171.0, "LDA": 171.2}, "what_explains_them_in_r²SCAN+rVV10": {"by_element": {"Sr": {"mean_bond_A": 2.703, "shortest_bond_A": 2.458, "coordination": 9.5, "largest_shift_A": 0.12, "mean_PBEsol_born_charge_along_a_b_c_e": [2.45, 2.44, 2.68]}, "La": {"mean_bond_A": 2.535, "shortest_bond_A": 2.312, "coordination": 7.2, "largest_shift_A": 0.13, "mean_PBEsol_born_charge_along_a_b_c_e": [3.82, 3.79, 4.4]}, "Ti": {"mean_bond_A": 1.944, "shortest_bond_A": 1.845, "coordination": 5.7, "largest_shift_A": 0.16, "mean_PBEsol_born_charge_along_a_b_c_e": [6.38, 6.41, 5.23]}, "Sc": {"mean_bond_A": 2.057, "shortest_bond_A": 2.023, "coordination": 5.9, "largest_shift_A": 0.09, "mean_PBEsol_born_charge_along_a_b_c_e": [5.03, 5.04, 4.4]}, "O": {"largest_shift_A": 0.3, "mean_PBEsol_born_charge_along_a_b_c_e": [-2.88, -2.88, -2.71]}}, "framework's_bonds": {"ideal": 24, "lost": 0, "new": 0}, "valence_edge": {"over_the_mean_potential_at_the_oxygen_cores_eV": 122.08, "elements'_shares": {"O": 0.97}}, "conduction_edge": {"over_the_mean_potential_at_the_oxygen_cores_eV": 124.22, "elements'_shares": {"Ti": 0.94}}}, "changes": {"from": "Ruddlesden–Popper Sr₃Ti₂O₇, stress-free", "1000 over the mean static permittivity": {"r²SCAN+rVV10": 7.3, "PBEsol": 9.5, "LDA": 8.6, "methods_agree_on_the_sign": "yes"}, "the permittivity between fields of ±1 MV/cm along the most polarisable axis": {"r²SCAN+rVV10": -12.0, "PBEsol": -53.4, "LDA": -37.4, "methods_agree_on_the_sign": "yes"}, "the gap, in eV": {"r²SCAN+rVV10": -0.2, "PBEsol": -0.1, "LDA": -0.15, "HSE06": -0.2, "dielectric-dependent hybrid": -0.08, "methods_agree_on_the_sign": "yes"}}, "r²SCAN+rVV10_structure": {"cell_A": [[3.945, 3.937, -0.003], [3.932, -3.924, -0.003], [-1.965, -1.968, -10.196]], "fractional_positions": {"Sr": "0.1879 0.5004 0.3684; 0.0050 0.4992 0.0084; 0.6793 0.9989 0.3678; 0.5034 0.9980 0.0087; 0.8201 0.5006 0.6310", "La": "0.3007 0.9876 0.6327", "Ti": "0.4034 0.4948 0.8111; 0.8984 0.9971 0.8088; 0.6025 0.4992 0.2045", "Sc": "0.0986 0.0005 0.1975", "O": "0.1551 0.2507 0.8068; 0.1602 0.7531 0.8152; 0.2827 0.5225 0.6092; 0.3511 0.2566 0.1841; 0.6366 0.2437 0.7850; 0.2249 0.0003 0.4070; 0.8438 0.9937 0.6086; 0.9695 0.0118 0.9895; 0.3468 0.7414 0.1807; 0.6477 0.7522 0.7942; 0.8402 0.7440 0.1974; 0.8443 0.2585 0.2018; 0.6742 0.5027 0.3904; 0.5237 0.4925 0.9912"}}, "notes_on_the_results": {"doubts": ["In r²SCAN+rVV10 a field of 1 MV/cm seems to switch the cell to another polarisation or form, which may even lie slightly lower, so the permittivity between the fields includes that jump, and may not be reversible.", "In r²SCAN+rVV10, PBEsol and the LDA the cell is polar, so its permittivity may be a frozen ferroelectric's, and far from that at room temperature."]}, "run_times": ["a search with the learned potential PET-MAD (24 atoms): 95 s on 16 vCPUs (Intel Xeon).", "a search with the learned potential PET-MAD (24 atoms): 148 s on 32 vCPUs (Intel Xeon).", "PBEsol relaxation in VASP, 7 runs (24 atoms): 235 to 692 s each on 16 vCPUs (AMD EPYC, Intel Xeon).", "PBEsol forces on displaced atoms in VASP, 12 runs (24 atoms): 752 to 2,158 s each on 16 vCPUs (AMD EPYC, Intel Xeon).", "r²SCAN+rVV10 relaxation in VASP (24 atoms): 1,324 s on 16 vCPUs (Intel Xeon).", "PBEsol permittivity and Born charges by perturbation theory in VASP, 2 runs (24 atoms): 1,354 to 1,506 s each on 16 vCPUs (AMD EPYC).", "r²SCAN+rVV10 forces on displaced atoms in VASP, 10 runs (24 atoms): 664 to 1,290 s each on 16 vCPUs (AMD EPYC, Intel Xeon).", "r²SCAN+rVV10 relaxation under constant forces in VASP, 6 runs (24 atoms): 788 to 1,811 s each on 16 vCPUs (AMD EPYC).", "r²SCAN+rVV10 levels on a fine mesh in VASP (24 atoms): 415 s on 16 vCPUs (AMD EPYC).", "PBEsol relaxation under constant forces in VASP, 2 runs (24 atoms): 482 to 533 s each on 16 vCPUs (AMD EPYC).", "PBEsol levels on a fine mesh in VASP, 2 runs (24 atoms): 186 to 251 s each on 16 vCPUs (AMD EPYC).", "LDA relaxation in VASP (24 atoms): 627 s on 16 vCPUs (AMD EPYC).", "LDA forces on displaced atoms in VASP, 3 runs (24 atoms): 623 to 906 s each on 16 vCPUs (AMD EPYC, Intel Xeon).", "LDA permittivity and Born charges by perturbation theory in VASP (24 atoms): 1,272 s on 16 vCPUs (Intel Xeon).", "LDA relaxation under constant forces in VASP, 2 runs (24 atoms): 361 to 368 s each on 16 vCPUs (AMD EPYC).", "LDA levels on a fine mesh in VASP (24 atoms): 326 s on 16 vCPUs (AMD EPYC).", "HSE06 single point in VASP (24 atoms): 953 s on 32 vCPUs (AMD EPYC).", "dielectric-dependent hybrid single point in VASP (24 atoms): 921 s on 32 vCPUs (AMD EPYC)."]}